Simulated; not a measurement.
{"formula": "La3Cu6Ga5", "space_group": "Immm", "property": "electric field gradients and quadrupole couplings", "method": {"name": "r²SCAN", "program": "dft", "known_error": "In our tests on 74 crystals, 83 quadrupole couplings of various elements lay typically 10% from the measured ones, and within 25% four times in five, though small ones can be far off."}, "notes": ["The gradients are for atoms at rest. Vzz is the tensor's principal value of largest size. A coupling is the size of eQVzz/h, for the isotope's tabulated quadrupole moment Q (Stone, IAEA, INDC(NDS)-0833, 2021). A site's number counts its element's sites in the structure's order."], "caution": "Some of these results are doubtful; see the notes after them.", "structure": {"cell": {"a": 4.395, "b": 8.789, "c": 13.138}, "sites": [["La", "2a", 0, 0, 0], ["La", "4i", 0, 0, 0.3035], ["Cu", "4h", 0, 0.1914, 0.5], ["Cu", "8l", 0, 0.2807, 0.1284], ["Ga", "2d", 0.5, 0, 0.5], ["Ga", "8l", 0, 0.3522, 0.3408]], "relaxed_in": "r²SCAN", "starting_structure": "a calculated one from the Alexandria database"}, "values": {"sites": {"La1": {"Vzz_1e21_V_per_m2": -6.84, "asymmetry": 0.47, "isotope": "139La", "quadrupole_coupling_size_MHz": 34.1, "highest_NQR_line_MHz": 7.13}, "La2": {"Vzz_1e21_V_per_m2": 4.68, "asymmetry": 0.1, "isotope": "139La", "quadrupole_coupling_size_MHz": 23.3, "highest_NQR_line_MHz": 4.99}, "Cu1": {"Vzz_1e21_V_per_m2": 2.84, "asymmetry": 0.1, "Vzz_axis": "along b", "isotope": "63Cu", "quadrupole_coupling_size_MHz": 15.1, "highest_NQR_line_MHz": 7.57}, "Cu2": {"Vzz_1e21_V_per_m2": 4.82, "asymmetry": 0.38, "Vzz_axis": "at 75° to its shortest bond (to Ga)", "isotope": "63Cu", "quadrupole_coupling_size_MHz": 25.6, "highest_NQR_line_MHz": 13.1}, "Ga1": {"Vzz_1e21_V_per_m2": -5.49, "asymmetry": 0.13, "isotope": "69Ga", "quadrupole_coupling_size_MHz": 22.7, "highest_NQR_line_MHz": 11.4}, "Ga2": {"Vzz_1e21_V_per_m2": 6.42, "asymmetry": 0.0, "isotope": "69Ga", "quadrupole_coupling_size_MHz": 26.5, "highest_NQR_line_MHz": 13.3}}}, "ground_state": {"method": "r²SCAN", "program": "dft", "energy_above_hull_meV_per_atom": 66, "magnetic_order": "none"}, "notes_on_the_results": {"notes": ["By Löwdin's projections, Cu1's d orbitals hold 9.72 electrons, and dxy + dx²−y² − (dxz + dyz)/2 − dz² is +0.01, with z along the axis of Vzz; Cu2's d orbitals hold 9.70 electrons, and dxy + dx²−y² − (dxz + dyz)/2 − dz² is 0.00, with z along the axis of Vzz. These counts move charge from anions to cations, so they compare only between sites with like neighbours, and to about 0.03 electron. A positive imbalance makes Vzz more positive, but uneven p orbitals, which aren't counted, often outweigh it.", "At La1, La2, Ga1 and Ga2, a coarser mesh of k-points may change the gradient by up to a quarter, or by 0.04 × 10²¹ V/m² where it is small."]}, "run_times": {"this_property": ["r²SCAN single point with electric field gradients, 2 runs (14 atoms): 19 s (768 k-points) and 30 s (400 k-points) on 16 vCPUs.", "r²SCAN single point (14 atoms, 400 k-points): 21 s on 16 vCPUs (Intel Xeon).", "Together these used 19 vCPU-minutes."]}}